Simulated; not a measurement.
{"formula": "Cs2C2O4", "space_group": "P2_1/c", "property": "effective masses", "method": {"name": "r²SCAN without spin–orbit coupling or phonons, as the bare bands' conductivity masses, averaged over each edge's carriers at 300 K", "program": "The DFT code and BoltzTraP2 26.3.1"}, "notes": ["A carrier's mass is the harmonic mean over directions.", "The distance to the next band is the least at one k-point, among the states within 0.1 eV of the edge.", "Values are capped at 50 mₑ. A heavier mass is only rough, and the interpolation's noise can make it far too light.", "Coordinates of k are in the reciprocal axes of the conventional cell.", "The remaining notes are on the crystal's structure and ground state.", "The gap in r²SCAN is typically 20 to 30% too narrow, by our tests."], "caution": "Some of these results are doubtful; see the notes after them.", "values": {"electron_mass_mₑ": 4.1, "electron_masses_by_direction_mₑ": {"at 4° from a": 1.9, "along b": 6.0, "at 4° from the normal to the ab plane": 19}, "electron_density_of_states_mass_mₑ": 4.3, "effective_density_of_conduction_states_at_300_K_per_cm3": 2.3e+20, "conduction_bottom_at": "Γ", "distance_to_the_next_conduction_band_eV": 0.0, "hole_mass_mₑ": 18, "hole_masses_by_direction_mₑ": {"at 16° from c": 9.5, "along b": 24, "at 16° from the normal to the bc plane": "over 50"}, "hole_density_of_states_mass_mₑ": 20, "effective_density_of_valence_states_at_300_K_per_cm3": 2.2e+21, "valence_top_at": "near k = (0.49, 0, −0.32)", "distance_to_the_next_valence_band_eV": 0.0}, "structure": {"cell": {"a": 6.587, "b": 10.968, "c": 8.641, "beta": 97.28}, "sites": [["Cs", "4e", 0.2144, 0.2018, 0.0177], ["Cs", "4e", 0.2693, 0.5894, 0.1663], ["C", "4e", 0.1894, 0.5563, 0.7754], ["C", "4e", 0.3343, 0.6085, 0.6671], ["O", "4e", 0.046, 0.625, 0.8052], ["O", "4e", 0.2262, 0.0494, 0.3297], ["O", "4e", 0.2768, 0.6072, 0.5227], ["O", "4e", 0.5002, 0.152, 0.7657]], "relaxed_in": "r²SCAN", "starting_structure": "a measured one from the Crystallography Open Database"}, "ground_state": {"method": "r²SCAN", "program": "dft", "energy_above_hull_meV_per_atom": 19, "magnetic_order": "none"}, "notes_on_the_results": {"notes": ["Holes, whose edge lies at a point near k = (0.49, 0, −0.32): 9.50 mₑ at 16° from c, 24.2 along b and 51 at 16° from the normal to the bc plane, with a harmonic mean of 18.0. Their density-of-states mass, with all bands and valleys, is 19.6 mₑ. At the edge's own wavevector, the next band lies 0.08 eV lower. Among the states within 0.1 eV of the edge, that vertical distance falls to zero.", "The remaining notes are on the crystal's structure and ground state.", "Learned potentials relaxed some other structures of this formula and put them higher, and DFT didn't calculate them, so one may still be lower."], "on_the_method": {"known_error": "We have no test on bands as narrow as its electrons' and holes', whose masses depend strongly on the functional, and whose real carriers often hop as small polarons."}}, "run_times": {"this_property": ["r²SCAN single point with band energies, 5 runs (32 atoms, 20 k-points): from 16 s (bands at 32 k-points) to 90 s (bands at 320 k-points) on 16 vCPUs (AMD EPYC), summing to 4.1 min.", "r²SCAN single point with band energies (32 atoms, 20 k-points, bands at 1 k-point): 18 s on 4 vCPUs (AMD EPYC).", "BoltzTraP2, band interpolation and Boltzmann transport (32 atoms, 8 bands, 449 irreducible k-points): 4 s on 4 vCPUs (AMD EPYC).", "Together these used 67 vCPU-minutes."]}}